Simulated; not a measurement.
{"formula": "Ba2Zn3Ga", "space_group": "Cm", "property": "Bader charges", "method": {"name": "r²SCAN, with Bader's analysis of the density", "program": "our DFT code", "known_error": "In our tests on over 100 crystals, our DFT code's and VASP's mean charges of an element differed by 0.01 e in the median, and by about 0.3 e at most, in perchlorates, where our DFT code's match a calculation with all the electrons."}, "notes": ["A Bader charge is not an oxidation state: in a salt it's usually smaller, and in an alloy it also counts how the atoms share the space.", "Our own script averages the atoms' charges, and gives any maximum of the density on a bond between two like atoms of a non-metal or metalloid to those atoms.", "Electrons between the atoms, as in an electride, count as an atom's unless the density has a maximum there."], "values": {"mean_charges_e": {"Ba": 1.2, "Zn": -0.55, "Ga": -0.74}, "mean_basin_volumes_Å3": {"Ba": 30.6, "Zn": 26.4, "Ga": 28.8}}, "structure": {"cell": {"a": 12.418, "b": 4.44, "c": 7.748, "beta": 127.73}, "sites": [["Ba", "2a", 0, 0, 0], ["Ba", "2a", 0.1132, 0, 0.6119], ["Zn", "2a", 0.358, 0, 0.1941], ["Zn", "2a", 0.3654, 0, 0.5351], ["Zn", "2a", 0.7504, 0, 0.4053], ["Ga", "2a", 0.7433, 0, 0.0679]], "relaxed_in": "r²SCAN", "starting_structure": "a calculated one from the Alexandria database"}, "ground_state": {"method": "r²SCAN", "program": "our DFT code", "energy_above_hull_meV_per_atom": 22, "magnetic_order": "none"}, "run_times": {"this_property": ["Our DFT code, r²SCAN single point with Bader charges (6 atoms, 540 k-points): 63 s on 4 vCPUs (AMD EPYC)."]}}